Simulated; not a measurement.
{"formula": "Pr3Ru2Ge2", "space_group": "Pbcm", "property": "Mössbauer parameters", "of": {"nucleus": "99Ru"}, "method": {"name": "r²SCAN", "program": "our DFT code", "known_error": "In our tests its isomer shifts missed 11 measured ones by 0.06 mm/s on average, of a range of 1.9."}, "notes": ["The parameters are for atoms at rest. Velocities are for the γ ray of 89.4 keV. The coupling is eQVzz, for the excited level's tabulated quadrupole moment Q of +231 mb (Stone, IAEA, INDC(NDS)-0833, 2021).", "The isomer shift is against Ru metal, from the density at the nucleus by a straight line that is fitted to the measured shifts of 11 sites. Four of those are complex ions, which we calculated in salts of our own choice. We haven't compared this nucleus's calculated couplings with measured ones. Any hyperfine field from the 4f moments of Pr is left out.", "The remaining notes are on the crystal's structure and ground state.", "Pr is calculated as trivalent, with its 4f electrons held in the core, so their moment and levels are left out. Its PAW file is pslibrary's, regenerated with an added f projector that was set by agreement with VASP."], "values": {"sites": {"Ru": {"isomer_shift_mm_per_s": -0.23, "quadrupole_coupling_mm_per_s": 1.17, "Vzz_1e21_V_per_m2": 15.1, "asymmetry": 0.44, "Vzz_axis": "at 89° to its shortest bond (to Ge)"}}}, "structure": {"cell": {"a": 5.781, "b": 7.989, "c": 13.723}, "sites": [["Pr", "4d", 0.1286, 0.2378, 0.25], ["Pr", "8e", 0.3494, 0.5968, 0.0985], ["Ru", "8e", 0.1465, 0.5298, 0.5894], ["Ge", "4c", 0.1108, 0.25, 0], ["Ge", "4d", 0.3597, 0.8896, 0.25]], "relaxed_in": "r²SCAN", "starting_structure": "a calculated one from the Materials Project"}, "ground_state": {"method": "r²SCAN", "program": "our DFT code", "energy_above_hull_meV_per_atom": 11, "magnetic_order_without_4f_moments": "none"}, "notes_on_the_results": {"notes": ["By Löwdin's projections, Ru's d orbitals hold 7.54 electrons, and dxy + dx²−y² − (dxz + dyz)/2 − dz² is −0.20, with z along the axis of Vzz. These counts move charge from anions to cations, so they compare only between sites with like neighbours, and to about 0.03 electron. A positive imbalance makes Vzz more positive, but uneven p orbitals, which aren't counted, often outweigh it."]}, "run_times": {"this_property": ["Our DFT code, r²SCAN single point with electric field gradients, 2 runs (28 atoms): 34 s (108 k-points) and 61 s (168 k-points) on 16 vCPUs (Intel Xeon).", "Our DFT code, r²SCAN single point (28 atoms, 140 k-points): 63 s on 16 vCPUs (AMD EPYC).", "Together these used 42 vCPU-minutes."]}}